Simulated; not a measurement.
{"formula": "Ba6AsP3", "space_group": "R3", "property": "relaxed structure and formation energy", "method": {"name": "r²SCAN+rVV10", "program": "dft", "known_error": "On compounds with a large volume per atom in our tests, it missed measured formation enthalpies by 0.06 eV per atom and volumes by 1.7% on average. Its competing phases and elements may have used any of our builds. Put on one zero, their energies agreed within 0.13 meV per atom in nine of ten, but about one magnetic run in fifty ended in another state."}, "notes": ["A learned potential took the relaxation's first steps, and DFT finished it. No distortion of lower symmetry was looked for, except any that an order of spins or orbitals brings, so the crystal may be unstable against one.", "The hull is built from a list of measured and predicted phases of these elements, in the same method. Most of those were relaxed by a learned potential and then loosely by DFT, which in a few left the potential's cell as it was.", "A label such as Ba1 counts that element's sites, in the structure's order.", "The formation energy is relative to bcc Ba, grey As and black P (measured enthalpies usually start from red P or else from white P, which lies higher).", "Our list of phases has no other structure of this formula, so none was compared."], "caution": "Some of these results are doubtful; see the notes after them.", "values": {"formation_energy_eV_per_atom": -1.212, "energy_above_hull_meV_per_atom": 70, "cohesive_energy_eV_per_atom": 3.92, "band_gap_eV": 1.08, "gap_is_direct": false, "least_direct_gap_eV": 1.16, "density_g_per_cm3": 3.98, "volume_Å3_per_atom": 41.37, "magnetic_order": "none", "dimensions_of_bonding": 3, "is_polar": true, "nearest_neighbours_Å": {"Ba–P": 3.17, "Ba–As": 3.23}, "neighbours": {"Ba1": "3 P (1 at 3.17, 1 at 3.18 and 1 at 3.27 Å) and 1 As at 3.37 Å [BaP₃As, with angles of 86 to 133°]", "Ba2": "3 P (1 at 3.17, 1 at 3.27 and 1 at 3.28 Å) and 1 As at 3.23 Å [BaP₃As, with angles of 87 to 135°]", "As": "6 Ba (3 at 3.23 and 3 at 3.37 Å)", "P1": "6 Ba (3 at 3.17 and 3 at 3.27 Å)", "P2": "6 Ba (3 at 3.18 and 3 at 3.28 Å)", "P3": "6 Ba (3 at 3.17 and 3 at 3.27 Å)"}, "lowest_mixture_of_other_formulas": [{"formula": "Ba3P2", "space_group": "I-42d", "share_of_atoms": 0.75, "formation_energy_eV_per_atom": -1.259, "structure_is_from": "the Materials Project"}, {"formula": "Ba3As2", "space_group": "I-42d", "share_of_atoms": 0.25, "formation_energy_eV_per_atom": -1.353, "structure_is_by_analogy": true}], "energy_above_that_mixture_meV_per_atom": 70}, "structure": {"cell": {"a": 8.194, "c": 21.343}, "sites": [["Ba", "9b", 0.0035, 0.7058, 0], ["Ba", "9b", 0.0102, 0.2955, 0.5011], ["As", "3a", 0, 0, 0.1093], ["P", "3a", 0, 0, 0.396], ["P", "3a", 0, 0, 0.6068], ["P", "3a", 0, 0, 0.8975]], "relaxed_in": "r²SCAN+rVV10", "before_relaxation": {"source": "a calculated one from the Alexandria database", "space_group": "R3", "cell": {"a": 8.238, "c": 21.709}, "sites": [["Ba", "9b", 0.0034, 0.7045, 0], ["Ba", "9b", 0.0107, 0.2965, 0.5012], ["As", "3a", 0, 0, 0.1081], ["P", "3a", 0, 0, 0.3973], ["P", "3a", 0, 0, 0.6055], ["P", "3a", 0, 0, 0.899]]}}, "notes_on_the_results": {"notes": ["Through its 1 As and 3 P, each Ba shares edges with 4 Ba, and corners with 12 Ba (Ba–P/As–Ba 90 to 162°).", "The relaxed crystal is itself among the listed phases, one from Alexandria.", "No moments survive from a start with parallel spins.", "The band gap is indirect, from the zone-boundary point k = (0, 0.5, 1) to Γ. The least direct gap lies at Γ. Here k is in the reciprocal axes of the conventional cell.", "At its size, the gap in r²SCAN+rVV10 is typically 20 to 40% too narrow, by our tests, and can be under half the real one."]}, "run_times": {"relaxation_and_ground_state": ["The learned potential PET-MAD, first guess at the structure, which DFT may not use (10 atoms): 9 s on 4 vCPUs (Intel Xeon).", "r²SCAN+rVV10 single point (10 atoms, 3×3×3 k-mesh, spin-polarised): 15 s on 4 vCPUs (AMD EPYC).", "r²SCAN+rVV10 relaxation, 2 runs (10 atoms): 8 s (98 k-points, 2 steps) and 15 s (3×3×3 k-mesh, 5 steps) on 16 vCPUs.", "r²SCAN+rVV10 single point with band energies, 2 runs (10 atoms, 3×3×3 k-mesh): 9 s (bands at 44 k-points) and 14 s (bands at 40 k-points) on 16 vCPUs (AMD EPYC).", "r²SCAN+rVV10 single point with band energies (10 atoms, 3×3×3 k-mesh, bands at 15 k-points): 21 s on 4 vCPUs (AMD EPYC).", "Together these used 15 vCPU-minutes."]}}